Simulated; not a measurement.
{"formula": "AgInP2Se6", "space_group": "P-31c", "property": "point defect", "of": {"defect": "Br on Se's site"}, "method": {"name": "r²SCAN+rVV10 supercell at one k-point, searched from several starting structures in PBEsol, corrected for its size, and set against HSE06's band edges", "program": "VASP 6.6.1, with our DFT code for the band edges and the permittivity, and pydefect 0.10.1 for the correction"}, "notes": ["Charges from +3 to −1 were calculated, in a supercell of 60 atoms whose images lie 11.2 Å apart. There, at one mean-value k-point, away from Γ, VASP relaxed 16 defect structures with PBEsol, and then, with r²SCAN+rVV10, the best at each charge that the defect held. A relaxation stops, often at its first step in the second functional, once it is predicted to gain under 4 meV more in the first or 8 meV in the second, and that gain is counted. One that runs out of steps may have up to 50 meV left. The size correction (after Kumagai and Oba) uses a static permittivity of 6.7 to 16.1 by axis.", "Br₂ is taken as no richer than at 1000 K and 1 bar, and all else is at 0 K.", "The remaining notes are on the crystal's structure and ground state.", "r²SCAN+rVV10 puts Cu's and Ag's filled d levels too high, so such a compound's gap is typically 0.6 to 1.1 eV too narrow, and can close."], "caution": "Some of these results are doubtful; see the notes after them.", "values": {"host_band_gap_eV": 1.45, "stable_charges": [1, 0, -1], "transition_levels": [{"charges": "+1/0", "above_valence_band_eV": 0.88, "below_conduction_band_eV": 0.57}, {"charges": "0/-1", "above_valence_band_eV": 0.98, "below_conduction_band_eV": 0.46}], "formation_energy_with_fermi_level_at_valence_band_top_eV": {"+1": 0.45, "0": 1.33, "-1": 2.31}, "formation_energy_with_fermi_level_in_mid_gap_eV": 1.17, "growth_for_these_energies": {"favours_the_defect": "most", "chemical_potentials_from_elements_at_0_K_eV": {"Br": -1.08, "Se": -0.28}, "in_equilibrium_with": ["Br₂ gas at 1000 K and 1 bar", "solid Ag₃P₁₁ from the Materials Project", "solid AgIn₃Se₅ (structure by analogy)", "solid AgInSe₂ from the Materials Project"]}, "unpaired_electrons": {"+1": 0, "0": 1, "-1": 0}, "capture_of_a_carrier": {"charge_before": 0, "captures": "hole", "zero_phonon_line_eV": 0.88, "relaxation_energy_eV": 0.57, "mean_phonon_energy_meV": 9, "huang_rhys_factor": 65.6, "classical_barrier_to_nonradiative_capture_eV": 0.04, "emission_peak_if_radiative_eV": null, "emission_width_at_300_K_eV": null}}, "structure": {"cell": {"a": 6.492, "c": 13.416}, "sites": [["Ag", "2c", "1/3", "2/3", 0.25], ["In", "2a", 0, 0, 0.25], ["P", "4f", "1/3", "2/3", 0.6656], ["Se", "12i", 0.0159, 0.3373, 0.6183]], "relaxed_in": "r²SCAN+rVV10", "starting_structure": "a measured one from the Crystallography Open Database"}, "ground_state": {"method": "r²SCAN+rVV10", "program": "our DFT code", "energy_above_hull_meV_per_atom": 0, "magnetic_order": "none"}, "notes_on_the_results": {"notes": ["Aligned by the mean electrostatic potential, HSE06's valence-band top lies 0.35 eV below r²SCAN+rVV10's, and its conduction-band bottom 0.19 eV above r²SCAN+rVV10's, whose gap is 0.91 eV with the supercell's settings. Unless it is said below, a deep level stays put while those edges move, so its depth changes by that edge's shift.", "At a charge of +1, it has 1 P at 2.28 Å, where Se had 1 P at 2.19 Å. At a charge of 0, with one unpaired electron and 62% of the atoms' spin on one P, one Br and one Se, it has 1 In at 2.68 Å, 1 P at 2.85 Å and 1 Ag at 2.95 Å, where Se had 1 P at 2.19 Å, 1 In at 2.78 Å and 1 Ag at 2.86 Å, and lies 0.5 Å off the site. At a charge of −1, it has 1 In at 2.59 Å and 1 P at 3.03 Å, where Se had 1 P at 2.19 Å and 1 In at 2.78 Å, and lies 0.7 Å off the site, and one Ag atom has moved 0.9 Å off its site.", "At a charge of 0 the defect can capture a hole from the valence-band top, which frees 0.88 eV. The atoms then move, by 10.0 amu^½ Å in mass-weighted distance, and give 0.57 eV to phonons, so the emission peaks at 0.31 eV. Of that relaxation, 0.04 eV is the correction for the cell's size, mostly for the ions' polarisation beyond it. The motion and its forces are only those within the cell. By the forces that set off that motion, the phonons' mean energy is 9 meV, and so the Huang–Rhys factor is 66. That makes the band 0.17 eV wide at half its height in the cold, and 0.41 eV at 300 K. The two states' parabolas cross 0.04 eV up, which is the classical barrier to capture without light. Any error in HSE06's gap passes into these energies. Stiff modes rule the phonons' mean energy, so the Huang–Rhys factor is a lower bound. By these energies so much of what the capture frees goes to phonons that it would hardly give light, so its peak and width are only for information. In our tests in GaN, this method's emission peaks were 0.15 to 0.9 eV too low.", "Not every starting structure settled in the search for a distortion that traps an electron at a charge of +1, so a lower state at a charge of 0 may have been missed.", "These further numbers aren't settled. At a charge of 0 the search for a trapped electron found one that is bound by 0.51 eV, but its level reached the gap's other edge, where this method can't follow it. The distortion that traps the electron costs 0.53 eV, so that its light would peak at 0.40 eV.", "The charge 0 is stable by only 0.05 eV, which is within this method's error, so it may not be stable at all. Only the nearest neighbours are listed, so longer bonds may be left out."], "on_the_method": {"known_error": "Twenty donors' levels were 0.15 eV from measured ones on average, but the seven deeper than 0.1 eV were 0.4 off and the worst 1.4; formation energies were 0.5 eV off for Schottky and Frenkel pairs, nearly all in halides, and a like calculation of neutral oxygen vacancies was 0.8 eV off."}}, "run_times": {"this_property": ["Our DFT code, r²SCAN single point, 2 runs (20 atoms): 15 s (32 k-points) and 25 s (108 k-points) on 4 vCPUs (AMD EPYC).", "Our DFT code, r²SCAN single point with band energies, 5 runs (20 atoms, 75 k-points): from 8 s (bands at 15 k-points) to 16 s (bands at 55 k-points) on 16 vCPUs (AMD EPYC), summing to 51 s.", "Our DFT code, HSE06 single point with band energies (20 atoms, 48 k-points, bands at 2 k-points): 2.8 min on 32 vCPUs (AMD EPYC).", "Our DFT code, HSE06 single point (20 atoms, 48 k-points): 3.5 min on 16 vCPUs (AMD EPYC).", "Our DFT code, r²SCAN single point with band energies (20 atoms, 48 k-points, bands at 4 k-points): 24 s on 4 vCPUs (AMD EPYC).", "Our DFT code, r²SCAN DFPT Γ-point phonons, permittivity and Born charges with their ground state (20 atoms, 75 k-points, further k-points of its own for the field's response): 3.4 min on 16 vCPUs (AMD EPYC).", "pydefect, finite-size charge corrections, 40 runs: 2 to 5 s each on 4 vCPUs (AMD EPYC), summing to 1.9 min.", "Its runs, timed or not, include those on the perfect crystal, and any on an element, but not those behind its hull of competing phases."]}}